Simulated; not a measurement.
{"formula": "Co7Ni9", "space_group": "Pm-3m", "property": "magnetic ground state among collinear orders", "method": {"name": "r²SCAN", "program": "dft", "known_error": "On metals of V to Ni other than oxides and halides in our tests, it told rightly whether a magnet has a net moment or is an antiferromagnet in 82 of 96, made strong magnets' net moments 14% too large on average, and gave moments to 13 of 22 that have no magnetic order. Its competing phases and elements may have used any of our builds. Put on one zero, their energies agreed within 0.13 meV per atom in nine of ten, but about one magnetic run in fifty ended in another state."}, "notes": ["The moments are spins alone, and a site's is that within a sphere whose radius is about 0.4 of its atom's shortest bond.", "A label such as Co1 counts that element's sites, in the structure's order.", "Moments that are too large can reverse the polarisation's sign, as they do in iron.", "r²SCAN puts the magnetic metals Cr, Fe and Co too low in energy beside many of their compounds, so one that has been made can seem unstable, most of all where that element is among its competing phases.", "In our tests r²SCAN made most magnetic metals' net moments too large, a few by over half. A weak moment can be several times too large, and even a large one may not be real."], "caution": "Some of these results are doubtful; see the notes after them.", "values": {"magnetic_order": "ferromagnetic", "kind_of_order_is_decided_in_this_method": true, "net_moment_μB_per_formula_unit": 20.41, "magnetisation_T": 1.36, "site_moments_μB": {"Co1": 2.07, "Co2": 2.06, "Co3": 2.06, "Ni1": 0.67, "Ni2": 0.81}, "spin_polarisation_at_fermi_level_percent": -71, "list_of_orders": [{"order": "parallel spins", "energy_meV_per_magnetic_atom": 0}, {"order": "spins opposed in all of the Co1–Ni2 pairs at 2.41 Å, none of the Co3–Ni2 pairs at 2.42 Å, none of the Co2–Ni2 pairs at 2.43 Å and none of the Ni1–Ni2 pairs at 2.43 Å", "energy_meV_per_magnetic_atom": 21}, {"order": "spins opposed in none of the Co1–Ni2 pairs at 2.41 Å, 1/3 of the Co3–Ni2 pairs at 2.42 Å, 1/3 of the Co2–Ni2 pairs at 2.43 Å and none of the Ni1–Ni2 pairs at 2.43 Å (0.5 μB on Ni)", "energy_meV_per_magnetic_atom": 51}]}, "structure": {"cell": {"a": 5.596}, "sites": [["Co", "1a", 0, 0, 0], ["Co", "3c", 0, 0.5, 0.5], ["Co", "3d", 0.5, 0, 0], ["Ni", "1b", 0.5, 0.5, 0.5], ["Ni", "8g", 0.2489, 0.2489, 0.2489]], "relaxed_in": "r²SCAN", "starting_structure": "a guess, made by putting other elements into another crystal's structure, and relaxing or resizing it with learned potentials"}, "ground_state": {"method": "r²SCAN", "program": "dft", "energy_above_hull_meV_per_atom": 141}, "notes_on_the_results": {"notes": ["By their coarse meshes of k-points, the list's energies can be several meV off.", "The polarisation is averaged over about 0.1 eV, and is negative since it favours the minority spin.", "In a separate calculation of its elastic constants at 0 K, a strain lowered the structure's energy, so it came out mechanically unstable. These values are for it undistorted.", "This is the lowest state found from 12 collinear starts. The list's distances and energies, per Co or Ni atom, are from rougher runs with fewer k-points, on the structure relaxed from parallel spins. With the two compared states relaxed and with the full k-points, the best other state lies 36 meV per Co or Ni atom higher. The list leaves out further states, from +62 up."]}}